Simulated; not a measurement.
{"step": "SiCl4* → SiCl3* + Cl*", "covered_by": "Br*, 8 in the cell, or 6.5 a nm²", "face": "tetragonal MoSi₂(112)", "about": "Part of a network of reactions for the thermal atomic layer deposition of MoSi2 on itself. The slab was cut from the crystal at rev-vdW-DF2's lattice (a = 3.215, c = 7.867 Å), and is 8.3 Å thick, with its lowest 57% of atoms held and Si outermost. In rev-vdW-DF2 it had the lowest surface energy of 19 endings of 9 low-index faces that aren't polar, each in its smallest cell, at chemical potentials midway between those of the film's equilibria with its two neighbouring solids. In rev-vdW-DF2's tests of this slab with Cl, CO and an adatom, a finer k-mesh than the energies' moved an energy of adsorption by up to 0.02 eV (1.8%), a wider cell (where the site was the same) by 0.03 eV (2.3%), and more held layers by 0.09 eV (7.4%), where the percentages are of those energies' mean size. Its outer atoms shift off their symmetric places, in patterns that lie within 0.02 eV a cell of one another. The film is taken to be this form of the crystal, though it may grow in another, or be amorphous.", "method": "Plane-wave PAW DFT in our DFT code. rev-vdW-DF2 made the structures and vibrations, from starts that learned potentials proposed, and r²SCAN+rVV10, optB88-vdW and RPBE are single points on those structures. optB88-vdW is close kin to rev-vdW-DF2, so their agreement shows little. RPBE has no dispersion, so it binds large fragments too weakly, to the slab and to each other. A star marks what is adsorbed. Energies are electronic, with no zero-point energy unless they say so. PET-MAD ran with D3 dispersion. The slab is Mo24Si60, with its lowest 48 atoms held, in a cell of 1.24 nm² by 27.5 Å, with a dipole correction. Its k-mesh is 2×2 shifted for structures and 3×3 for energies, which are extrapolated from a Gaussian smearing of 0.2 eV. Each energy had a search for lower electronic states. rev-vdW-DF2's also tested for a magnet, and the other methods have spin only where it found one. In a bond or a structure the slab's atoms are marked (s) and the layer's (l), and z is from the slab's highest atom under the layer alone. Atoms count as bonded within 1.22 times the sum of their covalent radii plus 0.1 Å, and hollows of different stacking aren't told apart. Wavenumbers are with the slab held still, so by the reduced mass the stretch of a bond to one of its atoms is too low, by up to about half where that atom is much the lighter. The layer is held still too, so the stretch of a heavy atom's bond to one of its light atoms can be several times too low. The layer's copies are spectators, and whatever the equation names is added to them. Every structure has that same count, which stay whole on the slab but are arranged anew, and its energy is taken against the layer alone, as its own search arranged it, which needn't be the lowest way. What is added can squeeze the spectators into the rest of a small cell, which can cost more than on a wide face at this coverage. Only a metal atom that is added, bare or in a complex, may bond to spectators, and not if one of its ligands is their like. Any other bond to one counts as another species, and so as another step. Whether such a layer would form, or last at a process's temperature, isn't tested here. Each reactant and product is at its lowest found, in a cell of its own with the whole layer. But SiCl4* was sought by landing the free molecule, so a lower form may lie behind a barrier. A path may pass through such a form, and the values still count from the given one.", "the_layer_alone_in_rev-vdW-DF2": {"copies_by_their_bonds": {"Br to 1 Si": 6, "Br to 1 Mo and 1 Si": 2}, "it_rebuilds_the_face": "It moves atoms of the slab by up to about 0.9 Å."}, "search": "The learned potential PET-MAD began 36 scans and 80 guesses with the bonds half made, tried tops in 144 further arrangements of the spectators, and refined the lowest. DFT tried 1 of its lowest paths, and a lower one may exist. Moves between sites, of the spectators too, are taken to be faster than the step.", "known_errors": ["Against 15 barriers of small molecules on Ru, Rh, Ir and NiAl, derived from measurements (three are those of functionals that match molecular beams, one of them RPBE), the mean absolute error was 0.41 eV (46% of the mean size) in rev-vdW-DF2, 0.50 (55%) in r²SCAN+rVV10, 0.35 (39%) in optB88-vdW and 0.16 (18%) in RPBE. On average rev-vdW-DF2 put the 7 from the gas 0.56 eV (77%) too low, the 5 splittings on the surface 0.29 eV (31%) too low and the 3 recombinations 0.28 eV (22%) too high. In rev-vdW-DF2, 29 differences between them of over 0.2 eV (0.87 on average) were 58% off, and 86% had the right sign. So rev-vdW-DF2 missed our pass mark (0.2 eV and 25%, with differences under 50% off and 85% right in sign). RPBE met it. Trends between faces are barely tested. No measured case had a halogen, a precursor or a large ligand, or was on Mo or a silicide.", "That check is of clean faces. Among spectators only two values were checked, water's binding among O on Ru and CO's barrier to burning among O on Rh (with 0.44 of a layer, against the measured 0.5), and the mean absolute error was 0.18 eV (20% of the mean size) in rev-vdW-DF2, 0.33 (37%) in r²SCAN+rVV10, 0.18 (21%) in optB88-vdW and 0.27 (30%) in RPBE. These are too few for a pass.", "A lower arrangement may exist. A fragment that is no step's reactant has seldom had such a start.", "Of 161 random states and tops on covered faces, a search twice as long from another seed found one lower by over 0.1 eV for 29 (18%), by 1.12 eV at most, and only a higher one for 25. It found one for 1 of the 2 that had none.", "In 14 random cases with no spin in the narrower cells, VASP's r²SCAN+rVV10 gave the saddles' heights over their two ends within 0.008 eV of this program's on average (1.0% of their mean size), and 0.04 eV at worst."], "outcome": "The top is a saddle that was converged on DFT's forces, with a negative curvature along its mode. DFT relaxations from its two sides gave the structures before and after it. Those could stop at 0.05 eV/Å, so either may be a shelf and no true minimum.", "top_above_the_reactants_eV": {"covered": {"rev-vdW-DF2": 1.82, "r²SCAN+rVV10": 2.03, "optB88-vdW": 1.79, "RPBE": 3.36, "range": "1.57 eV, 70% of their mean size (0.24 eV without RPBE)"}, "clean": {"r²SCAN+rVV10": 0.95, "optB88-vdW": 0.87, "RPBE": 1.13}}, "top_above_the_free_molecule_eV": {"covered": {"rev-vdW-DF2": 1.45, "r²SCAN+rVV10": 1.63, "optB88-vdW": 1.28, "RPBE": 3.54, "range": "2.26 eV, 114% of their mean size (0.35 eV without RPBE)", "signs": "agree"}, "clean": {"r²SCAN+rVV10": 0.53, "optB88-vdW": 0.36, "RPBE": 1.36}}, "rise_of_the_top_from_the_clean_face_eV": {"r²SCAN+rVV10": 1.1, "optB88-vdW": 0.92, "RPBE": 2.19, "signs": "agree"}, "rates": {"about": "By transition-state theory, at kT/h over the highest in free energy of the top and the two sides, with no tunnelling, diffusion or count of equivalent paths. Where two fragments meet, a constant is per site, and is to be multiplied by both coverages. The adsorbate's atoms vibrate harmonically on a rigid slab, with imaginary modes and those under 50 cm⁻¹ raised to that, which understates the entropy of what is loosely bound. They leave out the layer's own vibrations and the entropy of its arrangements. The products apart have no energy here, so no rise to them is counted.", "°C": [200, 300, 400], "forward": {"rev-vdW-DF2_zero_point_change_to_the_top_eV": -0.02, "rev-vdW-DF2_prefactor_over_the_top_at_300_°C_per_s": "2.7e+11", "log10_rate_constant_per_s": {"rev-vdW-DF2": [-7.7, -4.4, -2.0], "r²SCAN+rVV10": [-10.0, -6.2, -3.6], "optB88-vdW": [-7.5, -4.2, -1.8], "RPBE": [-24.1, -17.9, -13.5], "range": [16.6, 13.7, 11.7], "range_without_RPBE": [2.5, 2.0, 1.8]}}, "from_the_gas": {"about": "Of an ideal gas that is trapped at every collision, and then either leaves or takes this step, on 15 sites a nm². It assumes a free way to where the path begins, which may be a ready hole in the layer, so the real chance may be orders of magnitude lower.", "collisions_per_site_and_s_at_10_Pa": [6200.0, 5600.0, 5200.0], "log10_chance_per_collision_if_the_way_in_is_free": {"rev-vdW-DF2": [-20.1, -17.2, -15.2], "r²SCAN+rVV10": [-22.1, -18.9, -16.6], "optB88-vdW": [-18.3, -15.7, -13.9], "RPBE": [-42.4, -35.7, -30.9], "range": [24.1, 20.0, 17.0], "range_without_RPBE": [3.8, 3.2, 2.7]}}}, "in_rev-vdW-DF2": {"apart": {"SiCl4*": "it lies clear of the slab", "Cl*": "Cl to 1 Mo and 1 Si"}, "along_the_path": {"before": {"eV_against_the_top_on_the_structures_mesh": -1.35, "parting_Si2–Cl5_Å": 2.05, "bonded": "no bond to the slab"}, "top": {"eV_against_the_top_on_the_structures_mesh": 0.0, "parting_Si2–Cl5_Å": 2.51, "bonded": "Si to 1 Si; Cl to 1 Si"}, "after": {"eV_against_the_top_on_the_structures_mesh": -0.38, "parting_Si2–Cl5_Å": 3.29, "bonded": "Si to 1 Si; Cl to 1 Si"}}, "at_the_top": {"bonds_to_the_slab_Å": {"Si2–Si(s)": [2.51], "Cl5–Si(s)": [2.29]}, "own_bonds_Å": {"Cl1–Si2": 2.09, "Si2–Cl3": 2.09, "Si2–Cl4": 2.12, "Si2–Cl5": 2.51}, "bader_charge_e": -0.66, "bader_charges_e": {"Cl1": -0.72, "Si2": 2.14, "Cl3": -0.71, "Cl4": -0.7, "Cl5": -0.67}, "work_function_eV": {"the_layer_alone": 5.46, "with_it": 5.76}, "wavenumbers_cm-1": "40i 39 76 83 106 111 125 143 195 215 246 259 410 461 518", "to_the_nearest_spectators_Å": ["Cl3–Br(l) 3.20", "Cl5–Br(l) 3.22", "Cl1–Br(l) 3.29"], "structure_Å": "Cl1 0.00 0.00 2.57; Si2 1.20 -1.72 2.52; Cl3 0.41 -3.52 3.22; Cl4 2.28 -1.27 4.28; Cl5 3.52 -2.02 1.62; Si(s) 0.78 -2.01 0.06; Si(s) 4.15 -1.22 -0.43; Br(l) -1.94 -4.25 1.17; Br(l) 6.67 -2.22 2.21; Br(l) -3.23 -0.59 2.73"}}, "notes": ["The two faces' tops are bound in unlike ways, so their difference includes a change of path.", "In RPBE the reactant lies above the free molecule at this structure, so barriers and rates from that state mean little there."], "doubts": ["Some of these results are doubtful; see the notes after them."], "notes_on_the_results": {"doubts": ["SiCl4*, with the layer, moves an atom of the slab by about 0.91 Å, so it doesn't simply lie on the face as that was cut.", "Cl*, with the layer, moves an atom of the slab by about 1.38 Å, so it doesn't simply lie on the face as that was cut.", "The top, with the layer, moves an atom of the slab by about 1.49 Å, so it doesn't simply lie on the face as that was cut."]}, "run_times": ["a search for a fragment's layers with the learned potential PET-MAD (102 atoms): 2,178 s on 16 vCPUs (AMD EPYC).", "anneals by molecular dynamics, and relaxations with a learned potential, and not DFT (92 atoms): 84 s on one shared H100.", "relaxations with a learned potential, and not DFT (92 atoms): 2 s on one shared H100.", "rev-vdW-DF2 relaxation of a slab in our DFT code, 5 runs (92 atoms): 33 to 86 s each on 16 vCPUs (AMD EPYC).", "rev-vdW-DF2 single point on a slab in our DFT code, with a search for lower electronic states, 4 runs (92 to 97 atoms): 41 to 680 s each on 16 vCPUs (AMD EPYC, Intel Xeon).", "a search for a fragment's poses with the learned potential PET-MAD (89 atoms): 481 s on 16 vCPUs (AMD EPYC).", "a search for a step's saddles with the learned potential PET-MAD, 2 runs (89 to 97 atoms): 1,391 to 3,432 s each on 16 vCPUs (AMD EPYC, Intel Xeon).", "a search for a fragment's poses among spectators with the learned potential PET-MAD (97 atoms): 553 s on 16 vCPUs (AMD EPYC).", "rev-vdW-DF2 search for a saddle and its ends in our DFT code, with the learned potential PET-MAD choosing the steps (97 atoms): 538 s on 16 vCPUs (Intel Xeon).", "r²SCAN+rVV10 single point on a slab in our DFT code, with a search for lower electronic states, 2 runs (92 to 97 atoms): 133 to 143 s each on 16 vCPUs (AMD EPYC, Intel Xeon).", "optB88-vdW single point on a slab in our DFT code, with a search for lower electronic states, 2 runs (92 to 97 atoms): 49 to 116 s each on 16 vCPUs (AMD EPYC, Intel Xeon).", "RPBE single point on a slab in our DFT code, with a search for lower electronic states, 2 runs (92 to 97 atoms): 49 to 52 s each on 16 vCPUs (AMD EPYC, Intel Xeon).", "rev-vdW-DF2 force constants of an adsorbate by finite differences in our DFT code (97 atoms): 1,328 s on 16 vCPUs (Intel Xeon)."]}